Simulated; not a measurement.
{"formula": "Tl2SrPuSe4", "space_group": "P2/m", "property": "magnetic ground state among collinear orders", "method": {"name": "r²SCAN+rVV10", "program": "dft", "known_error": "On compounds of Ce, Yb and the actinides in our tests, it told rightly whether a magnet has a net moment or is an antiferromagnet in 29 of 41, and gave moments to 30 of 43 that have no magnetic order."}, "notes": ["The moments are spins alone, and a site's is that within a sphere whose radius is about 0.4 of its atom's shortest bond.", "A label such as Se1 counts that element's sites, in the structure's order.", "The values with spin–orbit coupling rest on a further run, with no atom moved and the spins started along c. All the others leave it out. A small change in an actinide's spin doesn't show that the coupling matters little.", "A partly filled 5f shell has several states in r²SCAN, and a calculation can end in one that is up to 0.1 eV per atom above the lowest, with another gap and another ranking of the magnetic orders.", "The moments on plutonium are the spins alone, without the orbital moment, which opposes the spin and is usually as large or larger. The real moments on plutonium, and their order, may be quite different, or they may vanish. With five 5f electrons plutonium's real moment is about 1 μB at most, and with six it is zero, so a larger spin here doesn't mean a larger real moment.", "r²SCAN puts the filled 5f levels of plutonium too high and the empty ones too low, so the real gap may be much wider than r²SCAN's."], "caution": "Some of these results are doubtful; see the notes after them.", "values": {"magnetic_order": "antiferromagnetic", "kind_of_order_is_decided_in_this_method": true, "net_moment_μB_per_formula_unit": 0.0, "site_moments_μB": {"Pu": [4.33, -4.33], "Se1": [0.09, -0.09]}, "with_spin_orbit": {"sizes_of_spin_moments_μB": {"Pu": 4.09}}, "without_it_on_the_same_k_points": {"sizes_of_spin_moments_μB": {"Pu": 4.33}}, "list_of_orders": [{"order": "the ground state's order (spins opposed in all of the Pu–Pu pairs at 4.32 Å, none at 7.45 Å and all at 7.94 Å)", "energy_meV_per_magnetic_atom": -12.2}, {"order": "spins opposed in all of the Pu–Pu pairs at 4.32 Å, all at 7.45 Å and none at 7.94 Å", "energy_meV_per_magnetic_atom": -10.7}, {"order": "spins opposed in none of the Pu–Pu pairs at 4.32 Å, none at 7.45 Å and all at 7.94 Å", "energy_meV_per_magnetic_atom": -8.7}, {"order": "spins opposed in all of the Pu–Pu pairs at 4.32 Å, none at 7.45 Å and none at 7.94 Å", "energy_meV_per_magnetic_atom": -5.8}, {"order": "parallel spins", "energy_meV_per_magnetic_atom": 0}]}, "structure": {"cell": {"a": 7.451, "b": 4.311, "c": 7.94, "beta": 108.14}, "sites": [["Tl", "1a", 0, 0, 0], ["Tl", "1e", 0.5, 0.5, 0], ["Sr", "1f", 0, 0.5, 0.5], ["Pu", "1g", 0.5, 0, 0.5], ["Se", "2m", 0.2655, 0, 0.7157], ["Se", "2n", 0.2829, 0.5, 0.29]], "relaxed_in": "r²SCAN+rVV10", "starting_structure": "a calculated one from the Alexandria database"}, "ground_state": {"method": "r²SCAN+rVV10", "program": "dft", "energy_above_hull_meV_per_atom": 34}, "notes_on_the_results": {"notes": ["By their coarse meshes of k-points, the list's energies can be several meV off.", "Spins are opposed in all of the Pu–Pu pairs at 4.31 Å. The spins form alternating (011) layers, 3.7 Å apart.", "This is the lowest state found from eight collinear starts. The list's distances and energies, per Pu, are from rougher runs with fewer k-points, on the structure relaxed from parallel spins. With the two compared states relaxed and with the full k-points, this state lies 13.4 meV per Pu below parallel spins. The list leaves out further states, from −4.7 up."]}}